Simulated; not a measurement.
{"formula": "Fe3Co5", "space_group": "I4mm", "property": "relaxed structure and formation energy", "method": {"name": "r²SCAN", "program": "dft", "known_error": "On magnetic metals in our tests, it missed measured formation enthalpies by 0.08 eV per atom and volumes by 2% on average. Its competing phases and elements may have used any of our builds. Put on one zero, their energies agreed within 0.13 meV per atom in nine of ten, but about one magnetic run in fifty ended in another state."}, "notes": ["A learned potential took the relaxation's first steps, and DFT finished it. No distortion of lower symmetry was looked for, except any that an order of spins or orbitals brings, so the crystal may be unstable against one.", "The hull is built from a list of measured and predicted phases of these elements, in the same method. Most of those were relaxed by a learned potential and then loosely by DFT, which in a few left the potential's cell as it was.", "In our tests the cohesive energies of 22 transition metals missed by 0.4 eV per atom on average, and a compound carries its elements' errors in proportion.", "The states at the Fermi level are averaged over about 0.1 eV.", "A label such as Fe1 counts that element's sites, in the structure's order.", "The formation energy is relative to ferromagnetic bcc Fe and ferromagnetic fcc Co (lower in r²SCAN than its usual form).", "r²SCAN puts the magnetic metals Cr, Fe and Co too low in energy beside many of their compounds, so one that has been made can seem unstable, most of all where that element is among its competing phases. In our tests, the formation energies of CoSb, Co₂P, Zr₂Co, HfCo₂, FeGe, FeSi and Cr₃Si lay about 0.1 to 0.2 eV per atom above measured ones, but those of Pt's alloys with Cr or Fe (CrPt₃, FePt, FePt₃ and Fe₃Pt) lay about as far below.", "r²SCAN can give a metal moments that are too large, or that the real one lacks, and can choose the wrong order."], "structure": {"cell": {"a": 3.983, "c": 11.387}, "sites": [["Fe", "2a", 0, 0, 0], ["Fe", "4b", 0, 0.5, 0.1323], ["Co", "2a", 0, 0, 0.2558], ["Co", "2a", 0, 0, 0.5048], ["Co", "2a", 0, 0, 0.7541], ["Co", "4b", 0, 0.5, 0.3813]], "relaxed_in": "r²SCAN", "before_relaxation": {"source": "a calculated one from the Alexandria database", "space_group": "I4mm", "cell": {"a": 3.985, "c": 11.434}, "sites": [["Fe", "2a", 0, 0, 0], ["Fe", "4b", 0, 0.5, 0.1294], ["Co", "2a", 0, 0, 0.2519], ["Co", "2a", 0, 0, 0.5056], ["Co", "2a", 0, 0, 0.7508], ["Co", "4b", 0, 0.5, 0.3795]]}}, "values": {"formation_energy_eV_per_atom": -0.107, "energy_above_hull_meV_per_atom": 58, "cohesive_energy_eV_per_atom": 4.81, "band_gap_eV": 0.0, "states_at_fermi_level_per_eV_per_atom": 0.72, "unenhanced_sommerfeld_coefficient_mJ_per_K2_per_mol_of_atoms": 1.69, "density_g_per_cm3": 8.5, "volume_Å3_per_atom": 11.29, "magnetic_order": "ferromagnetic", "kind_of_order_is_decided_in_this_method": true, "net_moment_μB_per_formula_unit": 17.96, "dimensions_of_bonding": 3, "is_polar": true, "nearest_neighbours_Å": {"Fe–Co": 2.41, "Co–Co": 2.44}, "neighbours": {"Fe1": "9 Co (4 at 2.41, 1 at 2.80 and 4 at 2.82 Å) and 4 Fe at 2.50 Å", "Fe2": "8 Co (6 at 2.43 to 2.46 and 2 at 2.83 to 2.86 Å) and 6 Fe (2 at 2.50 and 4 at 2.82 Å)", "Co1": "4 Fe at 2.44 Å and 9 Co (4 at 2.45, 4 at 2.82 and 1 at 2.84 Å)", "Co2": "6 Co (4 at 2.44 and 2 at 2.84 Å) and 8 Fe (4 at 2.46 and 4 at 2.82 Å)", "Co3": "5 Fe (4 at 2.43 and 1 at 2.80 Å) and 9 Co (4 at 2.46, 4 at 2.82 and 1 at 2.84 Å)", "Co4": "4 Fe (2 at 2.41, 1 at 2.83 and 1 at 2.86 Å) and 10 Co (6 at 2.44 to 2.46 and 4 at 2.82 Å)"}, "lowest_mixture_of_other_formulas": [{"formula": "Fe3Co4", "space_group": "I4/mmm", "share_of_atoms": 0.875, "formation_energy_eV_per_atom": -0.189, "structure_is_from": "Alexandria"}, {"formula": "Co", "share_of_atoms": 0.125}], "energy_above_that_mixture_meV_per_atom": 58}, "notes_on_the_results": {"notes": ["Another structure of this formula, one from Alexandria in space group Cmmm, lies 44 meV per atom below the crystal. That structure has a formation energy of −0.150 eV per atom and 11.3 Å³ per atom, and is listed with 8 atoms in its primitive cell. On its own mesh of k-points, that structure's gap is zero in r²SCAN."]}, "run_times": {"relaxation_and_ground_state": ["The learned potential PET-OMat, first guess at the structure, which DFT may not use (8 atoms): 9 s on 4 vCPUs (AMD EPYC).", "r²SCAN single point, 40 runs: from 15 s (8 atoms, 100 k-points, spin-polarised) to 68 s (8 atoms, 972 k-points, spin-polarised) on 4 vCPUs (Intel Xeon), summing to 25 min.", "r²SCAN single point, 10 runs (16 atoms, spin-polarised): from 13 s (200 k-points, light settings) to 33 s (486 k-points) on 16 vCPUs (Intel Xeon), summing to 4.0 min.", "r²SCAN relaxation, 3 runs (spin-polarised): from 22 s (8 atoms, 400 k-points, 6 steps) to 41 s (16 atoms, 200 k-points, 7 steps) on 16 vCPUs, summing to 92 s.", "r²SCAN single point with band energies (8 atoms, 972 k-points, bands at 210 k-points, spin-polarised): 38 s on 16 vCPUs (Intel Xeon).", "Together these used 3.3 vCPU-hours."]}}